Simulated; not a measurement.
{"reaction": "[TaO(OH)₃(H₂O)₂] + C₂H₈O₇P₂ ⇌ [Ta(C₂H₆O₇P₂)(OH)₃(H₂O)] + 2 H₂O", "what": "Exchange of hydroxide, oxide or water for C₂H₈O₇P₂, to give Ta(V) with 1 × 1-hydroxyethane-1,1-diphosphonate, at a net charge of 0", "ligand": {"name": "1-hydroxyethane-1,1-diphosphonate", "as_a_neutral_molecule": "C₂H₈O₇P₂", "SMILES_without_its_movable_protons,_and_with_its_donors_numbered": "[O-:1]P([O-:2])(=[O:3])C(C)([O-:7])P([O-:4])([O-:5])=[O:6]"}, "about": "An equilibrium in water at 25 °C and infinite dilution, of the sort that decides what wet etches, cleans and polishes dissolve and keep in solution. A complex here has one central atom, and is given in its lowest form found, with whatever number of bound waters that has. Ions and ligands are crossed to fill series, so many of these species would really precipitate, polymerise or react further, or form too slowly to be seen, and none of that is considered.", "series": ["Exchange of hydroxide, oxide or water for C₂H₈O₇P₂, to give M(V) with 1 × 1-hydroxyethane-1,1-diphosphonate, at a net charge of 0", "Exchange of hydroxide, oxide or water for L, with a charge of 0, to give Ta(V) with 1 × L, at a net charge of 0", "Exchange of hydroxide, oxide or water for C₂H₈O₇P₂, to give Ta(V) with n × 1-hydroxyethane-1,1-diphosphonate, at a net charge of 0", "Exchange of hydroxide, oxide or water for C₂H₈O₇P₂, to give Ta(V) with 1 × 1-hydroxyethane-1,1-diphosphonate, at a net charge of q"], "method": {"solvent": "There are two models of the water, both inside a continuum. The fuller one gives each solute 12 explicit outer waters, beyond any that are bound to its centre. The other has no outer waters. The continuum has no hydrogen bonds, and hydrates small or highly charged ions too weakly, so without outer waters a reaction that neutralises charge is often too favourable by many powers of ten.", "structures": "The learned potential OrbMol-v2, with a cheap continuum and corrections from DFT, searched the number of bound waters, the donors, the protons' places, the shape and the conformation. The lowest forms were then relaxed in B3LYP-D4 by PySCF, in C-PCM water with SMD's radii, with def2-SVP on H to F, def2-TZVP on heavier atoms (less the main groups' f functions), and diffuse functions on N, chalcogens and halogens. They were ranked by their free energy in ωB97M-V, the main method, less 8 kJ/mol for each bound water, which is our estimate of its gain from outer waters. The lowest was given outer waters, as were any close second and any likely form with one or two more bound waters, which may last only among outer ones. The lowest of those was then taken, by that method and the potential's vibrations, or by DFT's own where those were in doubt. It's used in every method. The model with no outer waters uses the form from which that cluster was begun, which needn't be its own lowest. Except under its clusters, a species is described below as it is with no outer waters.", "outer_waters": "The learned potential searched about 250 arrangements of the outer waters on that form, and B3LYP-D4 relaxed the whole of the likeliest cluster in which the solute keeps its protons and ligands. Its vibrations are from one-sided differences of DFT's forces, less the potential's estimate of their anharmonic error. A solute X has the chemical potential of X(H₂O)₁₂, less that of (H₂O)₁₂ at a twelfth of the liquid's concentration. One minimum so stands for the liquid's many arrangements. Bound waters may come off as it relaxes, which leaves more than 12 outer ones, and those further ones are subtracted at water's own chemical potential. The solute's conformation isn't searched again among the waters, so it may keep an inner hydrogen bond that they would really open. A free ligand, or an ion with only water's ligands, usually has the mean of two or three independent searches. Any CCSD(T) value with outer waters is ωB97M-V's, plus what CCSD(T) changes in the reaction without them, in which each proton is for this counted as H₃O⁺ less H₂O. There is none if a species has another form among the waters.", "free_energies": "All methods share the terms for nuclear motion: a rigid rotor with B3LYP-D4's unscaled harmonic vibrations, from differences of its forces, with Grimme's free-rotor entropy for modes under about 100 cm⁻¹. Small imaginary wavenumbers, which waters' nearly free turns often give, count as real. The terms include the spin's multiplicity and the symmetry number, which for a complex and its clusters is that of its donors on the nearest ideal polyhedron, halved if it's chiral and its ligand isn't. A linear complex has the whole molecule's, if that is larger. Other forms, conformers and orbital degeneracy aren't counted. Solutes are at 1 mol/L, and water is the pure liquid.", "stand_ins": "So it searched again, with a closed-shell element standing in for the centre, for the outer waters of [TaO(OH)₃(H₂O)₂], and for the outer waters of [Ta(C₂H₆O₇P₂)(OH)₃(H₂O)]. DFT relaxed both results with the real element, and the second was taken if it was clearly lower or a new form.", "open_forms": "Where one of the free ligand's lowest forms was closed by a hydrogen bond from an acidic OH, its open conformers were searched too, and the lowest was also given outer waters, unless it lay far higher.", "energies": "Final energies are single points by PySCF, in the def2-TZVPD basis with density fitting, in SMD's continuum of water at 25 °C, with SMD18's radii for Br and I and at least 2 Å for each metal. Elements past Kr have def2's scalar-relativistic core potentials, and there is no other relativity, no spin–orbit coupling and no counterpoise correction. The second continuum is C-PCM, with 1.2 times the van der Waals radii (1.32 Å for H, and at least 2.4 Å for metals) and no surface tensions. The values in a vacuum are on the same structures. There most ions with two or more negative charges don't bind their last electrons, which only the basis holds in.", "water": "With outer waters, a water molecule's chemical potential is the step from (H₂O)₁₂ to (H₂O)₁₃, by the means of about 16 searches of each. Without them, it's that of one molecule in the continuum, at 55.34 mol/L.", "properties": "Charges, spins and Wiberg's bond orders are of ωB97M-V's orbitals in SMD, in intrinsic atomic orbitals that are built on the free atoms' Hartree–Fock orbitals. The frontier levels are that calculation's too, where the lowest empty one is often a diffuse state, and the dipole is about the centre of mass.", "tests": "Of 464 species that were searched again with twice the starts, 13 came out over 14 kJ/mol lower with outer waters, which is 2.5 powers of ten in a constant, and 13 as much higher. The largest fall was 25 kJ/mol. Of 925 searches of outer waters on ions that had several, 1 ended over 25 kJ/mol above their middle one, or the lower of two. Such a stray is left out, but wouldn't be noticed in a complex with a ligand, which nearly always has only one. In 189 reactions with no outer waters, ωB97M-V/def2-QZVPPD was 2.9 kJ/mol from the main method on average (4.2% of their free energies' mean size). In 189 reactions with no outer waters, ωB97M-V by Psi4 was 0.9 kJ/mol from the main method on average (1.3% of their free energies' mean size).", "runs": "The runs below include those on rival forms, whose warnings needn't apply to the forms that are used."}, "results": [{"model": "with 12 outer waters", "equation": "[TaO(OH)₃(H₂O)₂] + C₂H₈O₇P₂ ⇌ [Ta(C₂H₆O₇P₂)(OH)₃(H₂O)] + 2 H₂O", "known_error": "We found too few measured constants of this sort to check it. As a rough guide, this is the check of our binding constants. Against 553 binding constants that were measured, or follow from measured constants, ωB97M-V's values with 12 outer waters were 2.5 powers of ten off on average (50% of their mean size), with a mean error of +1.8.", "scatter": "Independent searches of one solute's outer waters scatter by about 6 kJ/mol, which here is a standard deviation of about 1.4 in the value.", "log₁₀ K of exchange": {"ωB97M-V": 11.5, "PBE0-D3(BJ)": 10.7, "r²SCAN-D4": 9.7}, "agreement": "The 3 methods agree in sign, and span 1.8, or 16% of ωB97M-V's value. They share the structures and the model of the water, whose errors aren't in that spread."}, {"model": "with no outer waters", "equation": "[TaO(OH)₃(H₂O)₂] + C₂H₈O₇P₂ ⇌ [Ta(C₂H₆O₇P₂)(OH)₃(H₂O)] + 2 H₂O", "known_error": "We found too few measured constants of this sort to check it. As a rough guide, this is the check of our binding constants. Against 553 binding constants that were measured, or follow from measured constants, ωB97M-V's values with no outer waters were 9.3 powers of ten off on average (185% of their mean size), with a mean error of +9.3.", "log₁₀ K of exchange": {"ωB97M-V": 17.5, "PBE0-D3(BJ)": 17.3, "r²SCAN-D4": 16.3, "LC-ωPBE-D3(BJ)": 19.6}, "agreement": "The 4 methods agree in sign, and span 3.3, or 19% of ωB97M-V's value. They share the structures and the model of the water, whose errors aren't in that spread.", "in_another_continuum": {"ωB97M-V in C-PCM": 18.3}}], "free_energy's_parts_kJ_per_mol": {"ωB97M-V energy in a vacuum": -133.7, "ωB97M-V SMD solvation": 39.4, "B3LYP-D4 nuclear motion, with spin and symmetry": -5.4, "total with no outer waters": -99.7, "ωB97M-V change to the model with outer waters": 34.2, "total with 12 outer waters": -65.5}, "species": [{"species": "[TaO(OH)₃(H₂O)₂]", "spin": "singlet", "coordination_number": 6, "shape": "distorted octahedral", "opposite_each_other": ["H₂O and O", "H₂O and OH", "OH and OH"], "bonds_to_the_centre": [{"donor": "O", "B3LYP-D4_lengths_Å": [1.771], "ωB97M-V_bond_orders": [1.7]}, {"donor": "OH", "B3LYP-D4_lengths_Å": [1.96, 1.98, 1.981], "ωB97M-V_bond_orders": [0.83, 0.78, 0.77]}, {"donor": "H₂O", "B3LYP-D4_lengths_Å": [2.268, 2.445], "ωB97M-V_bond_orders": [0.3, 0.19]}], "ωB97M-V_charges_e": {"Ta": 1.89, "OH, on average": -0.46, "H₂O, on average": 0.16, "O": -0.81}, "most_positive_proton": {"on": "O", "ωB97M-V_charge_e": 0.441, "B3LYP-D4_bond_length_Å": 0.971}, "ωB97M-V_levels_eV": {"highest filled": -10.552, "lowest empty": 0.612}, "ωB97M-V_dipole_D": 18.75, "ωB97M-V_SMD_solvation_energy_kJ_per_mol": -246.6, "B3LYP-D4_zero_point_energy_kJ_per_mol": 237.2, "symmetry_number": 1, "searched": {"relaxations by the learned potential": 264, "constitutions ranked by DFT": 14, "forms that DFT began to relax": 7}, "other_forms": [{"form": "[Ta(OH)₅(H₂O)]", "spin": "singlet", "shape": "octahedral", "donors": {"OH": 5, "H₂O": 1}, "free_energy_above_it_with_no_outer_waters_kJ_per_mol": {"ωB97M-V": -6.3, "PBE0-D3(BJ)": -4.6, "r²SCAN-D4": -7.1, "LC-ωPBE-D3(BJ)": -8.1}}, {"form": "[Ta(OH)₅]", "spin": "singlet", "shape": "trigonal bipyramidal", "donors": {"OH": 5}, "free_energy_above_it_with_no_outer_waters_kJ_per_mol": {"ωB97M-V": 4.1, "PBE0-D3(BJ)": -0.4, "r²SCAN-D4": 3.8, "LC-ωPBE-D3(BJ)": -0.5}}], "forms_compared_with_outer_waters": {"about": "Each is from its own search, and as DFT left it. Their free energies are by ωB97M-V and the learned potential's vibrations, and are unsure by about 10 kJ/mol. ", "forms": [{"form": "[TaO(OH)₃(H₂O)₂]", "spin": "singlet", "shape": "octahedral", "donors": {"OH": 3, "H₂O": 2, "O": 1}, "free_energy_kJ_per_mol": 0}, {"form": "[Ta(OH)₅(H₂O)]", "spin": "singlet", "shape": "octahedral", "donors": {"OH": 5, "H₂O": 1}, "free_energy_kJ_per_mol": 1}]}, "its_clusters_with_outer_waters": [{"hydrogen_bonds_given_to_the_outer_waters": 6, "hydrogen_bonds_taken_from_them": 4, "ωB97M-V_charge_on_them_e": 0.1, "B3LYP-D4_bonds_to_the_centre_Å": {"O": [1.796], "OH": [1.96, 1.962, 2.007], "H₂O": [2.196, 2.381]}, "ωB97M-V_chemical_potential_less_that_with_no_outer_waters_kJ_per_mol": -24.8}, {"hydrogen_bonds_given_to_the_outer_waters": 7, "hydrogen_bonds_taken_from_them": 6, "ωB97M-V_charge_on_them_e": 0.1, "B3LYP-D4_bonds_to_the_centre_Å": {"O": [1.787], "OH": [1.928, 1.988, 2.009], "H₂O": [2.242, 2.423]}, "ωB97M-V_chemical_potential_less_that_with_no_outer_waters_kJ_per_mol": -14.5}]}, {"species": "C₂H₈O₇P₂", "spin": "singlet", "the_ligands'_movable_protons_are_on": {"phosphoryl O": 4, "alcohol O": 1}, "conformation": "closed by a hydrogen bond from an acidic OH to another of its oxygens", "most_positive_proton": {"on": "O", "ωB97M-V_charge_e": 0.451, "B3LYP-D4_bond_length_Å": 0.976}, "ωB97M-V_most_negative_donor's_charge_e": -1.05, "ωB97M-V_levels_eV": {"highest filled": -10.23, "lowest empty": 0.71}, "ωB97M-V_dipole_D": 6.48, "ωB97M-V_SMD_solvation_energy_kJ_per_mol": -87.7, "B3LYP-D4_zero_point_energy_kJ_per_mol": 336.8, "symmetry_number": 1, "searched": {"relaxations by the learned potential": 528, "constitutions ranked by DFT": 3, "forms that DFT began to relax": 8}, "other_forms": [{"form": "C₂H₈O₇P₂", "spin": "singlet", "the_ligands'_movable_protons_are_on": {"phosphoryl O": 4, "alcohol O": 1}, "free_energy_above_it_with_no_outer_waters_kJ_per_mol": {"ωB97M-V": 6.8, "PBE0-D3(BJ)": 8.3, "r²SCAN-D4": 8.7, "LC-ωPBE-D3(BJ)": 6.3}}], "its_clusters_with_outer_waters": [{"hydrogen_bonds_given_to_the_outer_waters": 4, "hydrogen_bonds_taken_from_them": 5, "ωB97M-V_charge_on_them_e": 0.27, "ωB97M-V_chemical_potential_less_that_with_no_outer_waters_kJ_per_mol": -46.1}, {"hydrogen_bonds_given_to_the_outer_waters": 4, "hydrogen_bonds_taken_from_them": 6, "ωB97M-V_charge_on_them_e": 0.22, "ωB97M-V_chemical_potential_less_that_with_no_outer_waters_kJ_per_mol": -39.7}, {"hydrogen_bonds_given_to_the_outer_waters": 5, "hydrogen_bonds_taken_from_them": 7, "ωB97M-V_charge_on_them_e": 0.28, "ωB97M-V_chemical_potential_less_that_with_no_outer_waters_kJ_per_mol": -45.6}]}, {"species": "[Ta(C₂H₆O₇P₂)(OH)₃(H₂O)]", "spin": "singlet", "coordination_number": 6, "shape": "octahedral", "opposite_each_other": ["H₂O and OH", "OH and phosphoryl O of C₂H₆O₇P₂", "OH and phosphoryl O of C₂H₆O₇P₂"], "bonds_to_the_centre": [{"donor": "phosphoryl O of C₂H₆O₇P₂", "B3LYP-D4_lengths_Å": [2.051, 2.056], "ωB97M-V_bond_orders": [0.56, 0.56]}, {"donor": "OH", "B3LYP-D4_lengths_Å": [1.886, 1.914, 1.916], "ωB97M-V_bond_orders": [1.05, 0.97, 0.95]}, {"donor": "H₂O", "B3LYP-D4_lengths_Å": [2.242], "ωB97M-V_bond_orders": [0.33]}], "ωB97M-V_charges_e": {"Ta": 2.0, "C₂H₆O₇P₂": -1.14, "OH, on average": -0.33, "H₂O": 0.14}, "the_ligands'_movable_protons_are_on": {"phosphoryl O": 2, "alcohol O": 1}, "most_positive_proton": {"on": "O", "ωB97M-V_charge_e": 0.44, "B3LYP-D4_bond_length_Å": 0.974}, "ωB97M-V_levels_eV": {"highest filled": -10.234, "lowest empty": 0.591}, "ωB97M-V_dipole_D": 18.82, "ωB97M-V_SMD_solvation_energy_kJ_per_mol": -233.3, "B3LYP-D4_zero_point_energy_kJ_per_mol": 449.2, "symmetry_number": 1, "searched": {"relaxations by the learned potential": 924, "constitutions ranked by DFT": 91, "forms that DFT began to relax": 15}, "other_forms": [{"form": "[Ta(C₂H₆O₇P₂)(OH)₃(H₂O)₂]", "spin": "singlet", "shape": "octahedral", "donors": {"phosphoryl O of C₂H₆O₇P₂": 1, "OH": 3, "H₂O": 2}, "the_ligands'_movable_protons_are_on": {"phosphoryl O": 2, "alcohol O": 1}, "free_energy_above_it_with_no_outer_waters_kJ_per_mol": {"ωB97M-V": 27.9, "PBE0-D3(BJ)": 20.5, "r²SCAN-D4": 18.3, "LC-ωPBE-D3(BJ)": 28.5}}], "B3LYP-D4_harmonic_wavenumbers_cm⁻¹": "50i 38 74 90 102 134 149 166 172 183 189 197 207 218 223 229 236 240 244 255 261 272 285 289 301 302 326 345 367 395 413 426 439 450 454 470 504 510 541 546 634 648 661 671 699 795 858 872 920 975 987 995 1001 1031 1092 1108 1130 1222 1235 1305 1386 1434 1446 1650 3045 3130 3159 3270 3734 3738 3740 3782 3797 3817 3843", "B3LYP-D4_atoms_Å": "Ta 0.000 0.000 0.000; O 0.318 0.021 2.026; P 0.462 -0.821 3.311; O 1.815 -0.898 3.905; O -0.548 -0.199 4.381; C -0.248 -2.483 2.902; C -0.041 -3.473 4.047; O -1.647 -2.319 2.601; P 0.509 -3.102 1.336; O 0.195 -2.029 0.271; O -0.327 -4.400 0.942; O 1.931 -3.467 1.514; H -0.529 -3.095 4.958; H 1.028 -3.611 4.256; H -0.484 -4.445 3.787; O 1.857 0.317 -0.336; O -0.486 -0.280 -1.800; O -0.634 1.804 0.126; O -2.079 -0.564 0.623; H -1.413 0.077 4.028; H -2.150 -2.219 3.427; H -1.253 -4.239 0.687; H 2.513 0.527 0.347; H -0.822 -0.905 -2.457; H -0.887 2.312 0.911; H -2.661 0.175 0.863; H -2.087 -1.204 1.386", "its_clusters_with_outer_waters": [{"hydrogen_bonds_given_to_the_outer_waters": 7, "hydrogen_bonds_taken_from_them": 5, "ωB97M-V_charge_on_them_e": 0.45, "B3LYP-D4_bonds_to_the_centre_Å": {"phosphoryl O of C₂H₆O₇P₂": [2.044, 2.096], "OH": [1.895, 1.898, 1.924], "H₂O": [2.253]}, "ωB97M-V_chemical_potential_less_that_with_no_outer_waters_kJ_per_mol": -47.4}], "the_first_cluster's_B3LYP-D4_atoms_Å": "Ta 0.000 0.000 0.000; O 0.026 0.146 2.091; P 0.181 -0.714 3.356; O 1.582 -0.883 3.836; O -0.694 -0.069 4.505; C -0.626 -2.337 2.975; C -0.553 -3.279 4.177; O -1.980 -1.997 2.644; P 0.136 -3.105 1.472; O 0.088 -2.006 0.387; O -0.886 -4.218 1.007; O 1.480 -3.686 1.735; H -1.072 -2.829 5.036; H 0.491 -3.473 4.456; H -1.035 -4.239 3.940; O 1.893 0.059 -0.124; O -0.467 -0.203 -1.825; O -0.421 1.877 0.041; O -2.154 -0.450 0.483; H -1.689 0.052 4.353; H -2.567 -2.801 2.663; H -1.640 -3.866 0.433; H 2.471 -0.481 0.495; H -1.316 0.073 -2.276; H -0.570 2.406 0.871; H -2.651 0.360 0.791; H -2.193 -1.052 1.279; O -2.724 0.715 -2.905; H -3.467 0.103 -2.788; H -2.896 1.453 -2.272; O -1.171 3.268 2.138; H -1.014 3.248 3.115; H -1.660 4.085 1.899; O -3.648 2.917 5.154; H -4.140 3.194 5.941; H -4.106 3.327 4.380; O 3.230 -1.430 1.652; H 2.785 -1.122 2.476; H 2.819 -2.312 1.530; O -3.339 1.582 1.758; H -2.537 2.141 1.901; H -3.403 1.053 2.586; O -0.867 2.913 4.820; H -0.646 1.964 4.814; H -1.825 2.941 5.044; O -3.244 0.395 4.250; H -3.844 -0.292 4.576; H -3.474 1.232 4.728; O -2.734 -3.186 -0.564; H -3.641 -3.399 -0.296; H -2.656 -2.221 -0.440; O -2.880 2.727 -0.974; H -1.977 2.466 -0.678; H -3.454 2.329 -0.299; O -4.703 3.780 2.737; H -4.416 2.941 2.303; H -5.667 3.815 2.634; O -2.930 5.086 0.941; H -3.654 4.780 1.528; H -2.945 4.454 0.196; O -3.651 -4.103 2.729; H -3.192 -4.846 2.307; H -4.438 -3.960 2.178"}], "run_times": ["a search by a learned potential (OrbMol-v2, with a cheap continuum), with single points by B3LYP-D4 in C-PCM water in PySCF, 2 runs (3 to 14 atoms): 18 to 81 s each on 8 vCPUs (AMD EPYC, Intel Xeon).", "relaxation of the likeliest forms by B3LYP-D4 in C-PCM water, in PySCF, 3 runs (14 to 19 atoms): 291 to 489 s each on 8 vCPUs (AMD EPYC, Intel Xeon).", "a search by a learned potential (OrbMol-v2, with a cheap continuum), with single points and forces by B3LYP-D4 in C-PCM water in PySCF (20 atoms): 181 s on 8 vCPUs (AMD EPYC).", "relaxation of the likeliest forms by B3LYP-D4 in C-PCM water, in PySCF, 2 runs (3 to 11 atoms): 17 to 43 s each on 4 vCPUs (AMD EPYC, Intel Xeon).", "vibrations by B3LYP-D4 in C-PCM water, in PySCF, 2 runs (3 to 11 atoms): 5 to 230 s each on 4 vCPUs (AMD EPYC, Intel Xeon).", "def2-TZVPD single points in PySCF, in four functionals in SMD water, and in ωB97M-V also in C-PCM and a vacuum, 10 runs (3 to 19 atoms): 11 to 693 s each on 4 vCPUs (AMD EPYC).", "vibrations by B3LYP-D4 in C-PCM water, in PySCF, 5 runs (14 to 27 atoms): 143 to 2,048 s each on 16 vCPUs (AMD EPYC, Intel Xeon).", "a search for forms with more bound waters by a learned potential (OrbMol-v2, with a cheap continuum), with single points by B3LYP-D4 in C-PCM water in PySCF, 2 runs (17 to 30 atoms): 41 to 93 s each on 8 vCPUs (AMD EPYC).", "a search of outer waters by a learned potential (OrbMol-v2, with a cheap continuum), 11 runs (50 to 63 atoms): 566 to 1,527 s each on 32 vCPUs (AMD EPYC, Intel Xeon).", "relaxation with outer waters by B3LYP-D4 in C-PCM water, in PySCF, 14 runs (50 to 55 atoms): 409 to 1,291 s each on 16 vCPUs (AMD EPYC, Intel Xeon).", "a search of outer waters by a learned potential (OrbMol-v2, with a cheap continuum), with a closed-shell stand-in for the centre, 5 runs (50 to 63 atoms): 758 to 1,722 s each on 32 vCPUs (AMD EPYC, Intel Xeon).", "def2-TZVPD single points in PySCF, in three functionals in SMD water, 4 runs (50 atoms): 920 to 1,145 s each on 16 vCPUs (AMD EPYC).", "vibrations with outer waters by B3LYP-D4 in C-PCM water, in PySCF, 17 runs (50 to 63 atoms): 1,331 to 4,028 s each on 32 vCPUs (AMD EPYC, Intel Xeon).", "a search by a learned potential (OrbMol-v2, with a cheap continuum), with single points by B3LYP-D4 in C-PCM water in PySCF, 2 runs (19 to 33 atoms): 160 to 834 s each on 16 vCPUs (AMD EPYC).", "a search by a learned potential (OrbMol-v2, with a cheap continuum), with single points and forces by B3LYP-D4 in C-PCM water in PySCF, 3 runs (19 to 33 atoms): 192 to 1,132 s each on 16 vCPUs (AMD EPYC).", "def2-TZVPD single points in PySCF, in three functionals in SMD water, 7 runs (55 to 63 atoms): 689 to 1,614 s each on 32 vCPUs (AMD EPYC, Intel Xeon).", "relaxation of the likeliest forms by B3LYP-D4 in C-PCM water, in PySCF, 3 runs (27 to 33 atoms): 251 to 1,263 s each on 16 vCPUs (AMD EPYC).", "def2-TZVPD single points in PySCF, in four functionals in SMD water, and in ωB97M-V also in C-PCM and a vacuum, 9 runs (27 to 30 atoms): 917 to 1,992 s each on 8 vCPUs (AMD EPYC, Intel Xeon).", "vibrations by B3LYP-D4 in C-PCM water, in PySCF (30 atoms): 1,267 s on 32 vCPUs (AMD EPYC).", "relaxation with outer waters by B3LYP-D4 in C-PCM water, in PySCF, 2 runs (63 atoms): 792 to 1,845 s each on 32 vCPUs (AMD EPYC)."]}